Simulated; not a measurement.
{"material": "amorphous Ga₀.₈La₀.₂O₁.₅ on GaN", "family": "amorphous insulators on GaN and silicon carbide", "design": {"channel": "GaN", "host": "Ga", "guest": "La", "share": 0.2, "nitrogen": 0}, "what": "one periodic stack of amorphous Ga₀.₈La₀.₂O₁.₅ and GaN(0001), with two interfaces", "formula": "Ga160La10H18N120O84", "method": "Quenched from the melt with the learned potential PET-MAD, and partly relaxed in r²SCAN with the channel's inner planes held. The barriers use this stack's line-up, HSE06 edges for the channel, and dielectric-dependent PBE0 edges for the vibrating glass. The channel is two mirrored halves, whose backs are capped with hydrogen and face each other across a gap.", "check_against_measurements": {"summary": "Barriers for holes were compared with 18 photoemission values from three groups, mostly of simple oxides on GaN. A change of insulator within one group's values was 0.63 eV off, against 1.03 eV for predicting no change, but among the metal oxides alone it was hardly better than predicting no change. Barriers for electrons failed the same check (1.6 eV off, no better than no change), and oxynitrides, the interface's own dipole and the other properties are unchecked.", "properties": {"barrier for holes": {"bar": "missed, with an error in a change of 0.63 eV, where 0.5 was allowed and predicting no change gives 1.03", "least_change_taken_as_resolved": "0.65 eV"}}, "failed": {"barrier for electrons": "an error in a change of 1.63 eV, against a bar of 0.50 and 1.60 for predicting no change"}}, "known_limit": "Against 12 measured cases on GaN and SiC, ten of this method's conduction edges were within about 0.8 eV, as often high as low. MgO's was about 3 eV too low, and that of an oxide of Al and Ti 1.5 eV too high. So a change in the barrier for electrons between insulators was no better than predicting none.", "caveats": ["By our own rule, a cell is partly crystallised if its cations' strongest Bragg peak is over half a perfect crystal's. Glassy ones have 0.15 to 0.4 of it, and some lie between.", "The hybrid's gaps of these glasses can miss those of real films by about 2 eV either way. Silica's is 9.9 eV against a measured 8.9 (Afanas'ev and Stesmans, 2000), and MgO's barriers on GaN are 2.3 eV for holes and 0.1 for electrons, against a measured 1.2 and 2.8 (Supardan and colleagues, 2019)."], "against_photoemission": "This very pair wasn't compared. In the check's Ga₂O₃ on GaN, the insulator's conduction edge over the channel's valence edge is 0.38 eV below one group's measured value, and the barrier for holes is within 0.1 eV of one group's measured value. This design may miss by another amount.", "quench_ps": 13.8, "partly_crystallised": false, "strongest_bragg_peak_of_the_cations": 0.191, "barriers_ev": {"electrons": 1.23, "holes": 0.67}, "r2scan_gap_at_one_k_point_ev": 2.053, "largest_force_left_ev_angstrom": 0.079, "structure_from_learned_potential": {"lattice_angstrom": [[9.567, 5.524, 0.0], [-9.567, 5.524, 0.0], [0.0, 0.0, 47.956]], "sites_fractional": [["Ga", 0.0016, 0.5027, 0.5856], ["Ga", 0.1734, 0.8383, 0.588], ["Ga", 0.0078, 0.0055, 0.5849], ["Ga", 0.173, 0.3458, 0.5861], ["Ga", 0.3374, 0.6726, 0.5832], ["Ga", 0.3392, 0.172, 0.5846], ["Ga", 0.5049, 0.5059, 0.5824], ["Ga", 0.6729, 0.8367, 0.5843], ["Ga", 0.5015, 0.9989, 0.5842], ["Ga", 0.6715, 0.3345, 0.5814], ["Ga", 0.8342, 0.6674, 0.5858], ["Ga", 0.8398, 0.1704, 0.5829], ["N", 0.1678, 0.6716, 0.5725], ["N", 0.3359, 0.003, 0.5721], ["N", 0.1726, 0.1754, 0.5727], ["N", 0.3381, 0.5062, 0.5705], ["N", 0.5068, 0.8373, 0.5708], ["N", 0.5038, 0.3363, 0.5711], ["N", 0.6722, 0.6708, 0.5708], ["N", 0.8416, 0.0045, 0.5712], ["N", 0.6694, 0.1648, 0.5709], ["N", 0.8367, 0.5038, 0.5707], ["N", 0.0054, 0.8359, 0.5737], ["N", 0.0039, 0.3379, 0.5715], ["Ga", 0.1662, 0.6677, 0.5313], ["Ga", 0.333, 0.9997, 0.5311], ["Ga", 0.1674, 0.1684, 0.5313], ["Ga", 0.3333, 0.5005, 0.5303], ["Ga", 0.5012, 0.8338, 0.5304], ["Ga", 0.4999, 0.3334, 0.5303], ["Ga", 0.6679, 0.6674, 0.5305], ["Ga", 0.8344, 0.0003, 0.5306], ["Ga", 0.6667, 0.1657, 0.5302], ["Ga", 0.8346, 0.5014, 0.5305], ["Ga", 0.0009, 0.8335, 0.5318], ["Ga", 0.0011, 0.3345, 0.5308], ["N", 0.0, 0.5, 0.5176], ["N", 0.1667, 0.8333, 0.5176], ["N", 0.0, 0.0, 0.5176], ["N", 0.1667, 0.3333, 0.5176], ["N", 0.3333, 0.6667, 0.5176], ["N", 0.3333, 0.1667, 0.5176], ["N", 0.5, 0.5, 0.5176], ["N", 0.6667, 0.8333, 0.5176], ["N", 0.5, 0.0, 0.5176], ["N", 0.6667, 0.3333, 0.5176], ["N", 0.8333, 0.6667, 0.5176], ["N", 0.8333, 0.1667, 0.5176], ["Ga", 0.0, 0.5, 0.4768], ["Ga", 0.1667, 0.8333, 0.4768], ["Ga", 0.0, 0.0, 0.4768], ["Ga", 0.1667, 0.3333, 0.4768], ["Ga", 0.3333, 0.6667, 0.4768], ["Ga", 0.3333, 0.1667, 0.4768], ["Ga", 0.5, 0.5, 0.4768], ["Ga", 0.6667, 0.8333, 0.4768], ["Ga", 0.5, 0.0, 0.4768], ["Ga", 0.6667, 0.3333, 0.4768], ["Ga", 0.8333, 0.6667, 0.4768], ["Ga", 0.8333, 0.1667, 0.4768], ["N", 0.1667, 0.6667, 0.4634], ["N", 0.3333, 1.0, 0.4634], ["N", 0.1667, 0.1667, 0.4634], ["N", 0.3333, 0.5, 0.4634], ["N", 0.5, 0.8333, 0.4634], ["N", 0.5, 0.3333, 0.4634], ["N", 0.6667, 0.6667, 0.4634], ["N", 0.8333, 1.0, 0.4634], ["N", 0.6667, 0.1667, 0.4634], ["N", 0.8333, 0.5, 0.4634], ["N", 0.0, 0.8333, 0.4634], ["N", 1.0, 0.3333, 0.4634], ["Ga", 0.1667, 0.6667, 0.4226], ["Ga", 0.3333, 1.0, 0.4226], ["Ga", 0.1667, 0.1667, 0.4226], ["Ga", 0.3333, 0.5, 0.4226], ["Ga", 0.5, 0.8333, 0.4226], ["Ga", 0.5, 0.3333, 0.4226], ["Ga", 0.6667, 0.6667, 0.4226], ["Ga", 0.8333, 1.0, 0.4226], ["Ga", 0.6667, 0.1667, 0.4226], ["Ga", 0.8333, 0.5, 0.4226], ["Ga", 0.0, 0.8333, 0.4226], ["Ga", 1.0, 0.3333, 0.4226], ["N", 0.0, 0.5, 0.4092], ["N", 0.1667, 0.8333, 0.4092], ["N", 0.0, 0.0, 0.4092], ["N", 0.1667, 0.3333, 0.4092], ["N", 0.3333, 0.6667, 0.4092], ["N", 0.3333, 0.1667, 0.4092], ["N", 0.5, 0.5, 0.4092], ["N", 0.6667, 0.8333, 0.4092], ["N", 0.5, 0.0, 0.4092], ["N", 0.6667, 0.3333, 0.4092], ["N", 0.8333, 0.6667, 0.4092], ["N", 0.8333, 0.1667, 0.4092], ["Ga", 0.0, 0.5, 0.3684], ["Ga", 0.1667, 0.8333, 0.3684], ["Ga", 0.0, 0.0, 0.3684], ["Ga", 0.1667, 0.3333, 0.3684], ["Ga", 0.3333, 0.6667, 0.3684], ["Ga", 0.3333, 0.1667, 0.3684], ["Ga", 0.5, 0.5, 0.3684], ["Ga", 0.6667, 0.8333, 0.3684], ["Ga", 0.5, 0.0, 0.3684], ["Ga", 0.6667, 0.3333, 0.3684], ["Ga", 0.8333, 0.6667, 0.3684], ["Ga", 0.8333, 0.1667, 0.3684], ["N", 0.1667, 0.6667, 0.3551], ["N", 0.3333, 1.0, 0.3551], ["N", 0.1667, 0.1667, 0.3551], ["N", 0.3333, 0.5, 0.3551], ["N", 0.5, 0.8333, 0.3551], ["N", 0.5, 0.3333, 0.3551], ["N", 0.6667, 0.6667, 0.3551], ["N", 0.8333, 1.0, 0.3551], ["N", 0.6667, 0.1667, 0.3551], ["N", 0.8333, 0.5, 0.3551], ["N", 0.0, 0.8333, 0.3551], ["N", 1.0, 0.3333, 0.3551], ["H", 0.3333, 1.0, 0.3338], ["H", 0.1667, 0.1667, 0.3338], ["H", 0.3333, 0.5, 0.3338], ["H", 0.5, 0.8333, 0.3338], ["H", 0.6667, 0.6667, 0.3338], ["H", 0.6667, 0.1667, 0.3338], ["H", 0.8333, 0.5, 0.3338], ["H", 0.0, 0.8333, 0.3338], ["H", 1.0, 0.3333, 0.3338], ["Ga", 0.9937, 0.4969, 0.9984], ["Ga", 0.1559, 0.828, 0.9991], ["Ga", 0.9928, 0.9957, 0.0008], ["Ga", 0.1658, 0.3325, 0.0006], ["Ga", 0.3276, 0.6645, 0.0005], ["Ga", 0.3303, 0.1636, 0.998], ["Ga", 0.4975, 0.4975, 0.0019], ["Ga", 0.6658, 0.8342, 0.9984], ["Ga", 0.4953, 0.9969, 0.006], ["Ga", 0.6632, 0.3335, 0.0003], ["Ga", 0.8256, 0.6605, 0.0029], ["Ga", 0.8335, 0.165, 0.9997], ["N", 0.1602, 0.665, 0.0126], ["N", 0.3256, 0.9932, 0.013], ["N", 0.1637, 0.1627, 0.0127], ["N", 0.3318, 0.4997, 0.014], ["N", 0.4959, 0.8304, 0.0135], ["N", 0.4954, 0.329, 0.0135], ["N", 0.6612, 0.667, 0.014], ["N", 0.8289, 0.9992, 0.0139], ["N", 0.6637, 0.1651, 0.0127], ["N", 0.83, 0.4964, 0.0146], ["N", 0.9943, 0.8297, 0.014], ["N", 0.9992, 0.3337, 0.0133], ["Ga", 0.1652, 0.6663, 0.0536], ["Ga", 0.3307, 0.9992, 0.0545], ["Ga", 0.1665, 0.1663, 0.0537], ["Ga", 0.333, 0.4997, 0.0544], ["Ga", 0.4999, 0.8315, 0.0546], ["Ga", 0.4994, 0.3325, 0.0541], ["Ga", 0.6659, 0.6673, 0.0545], ["Ga", 0.8327, 0.9998, 0.0542], ["Ga", 0.6682, 0.168, 0.0545], ["Ga", 0.8339, 0.4996, 0.0546], ["Ga", 0.9997, 0.8332, 0.0545], ["Ga", 0.0004, 0.334, 0.0539], ["N", 0.0, 0.5, 0.0675], ["N", 0.1667, 0.8333, 0.0675], ["N", 0.0, 0.0, 0.0675], ["N", 0.1667, 0.3333, 0.0675], ["N", 0.3333, 0.6667, 0.0675], ["N", 0.3333, 0.1667, 0.0675], ["N", 0.5, 0.5, 0.0675], ["N", 0.6667, 0.8333, 0.0675], ["N", 0.5, 0.0, 0.0675], ["N", 0.6667, 0.3333, 0.0675], ["N", 0.8333, 0.6667, 0.0675], ["N", 0.8333, 0.1667, 0.0675], ["Ga", 0.0, 0.5, 0.1083], ["Ga", 0.1667, 0.8333, 0.1083], ["Ga", 0.0, 0.0, 0.1083], ["Ga", 0.1667, 0.3333, 0.1083], ["Ga", 0.3333, 0.6667, 0.1083], ["Ga", 0.3333, 0.1667, 0.1083], ["Ga", 0.5, 0.5, 0.1083], ["Ga", 0.6667, 0.8333, 0.1083], ["Ga", 0.5, 0.0, 0.1083], ["Ga", 0.6667, 0.3333, 0.1083], ["Ga", 0.8333, 0.6667, 0.1083], ["Ga", 0.8333, 0.1667, 0.1083], ["N", 0.1667, 0.6667, 0.1217], ["N", 0.3333, 1.0, 0.1217], ["N", 0.1667, 0.1667, 0.1217], ["N", 0.3333, 0.5, 0.1217], ["N", 0.5, 0.8333, 0.1217], ["N", 0.5, 0.3333, 0.1217], ["N", 0.6667, 0.6667, 0.1217], ["N", 0.8333, 1.0, 0.1217], ["N", 0.6667, 0.1667, 0.1217], ["N", 0.8333, 0.5, 0.1217], ["N", 0.0, 0.8333, 0.1217], ["N", 1.0, 0.3333, 0.1217], ["Ga", 0.1667, 0.6667, 0.1625], ["Ga", 0.3333, 1.0, 0.1625], ["Ga", 0.1667, 0.1667, 0.1625], ["Ga", 0.3333, 0.5, 0.1625], ["Ga", 0.5, 0.8333, 0.1625], ["Ga", 0.5, 0.3333, 0.1625], ["Ga", 0.6667, 0.6667, 0.1625], ["Ga", 0.8333, 1.0, 0.1625], ["Ga", 0.6667, 0.1667, 0.1625], ["Ga", 0.8333, 0.5, 0.1625], ["Ga", 0.0, 0.8333, 0.1625], ["Ga", 1.0, 0.3333, 0.1625], ["N", 0.0, 0.5, 0.1758], ["N", 0.1667, 0.8333, 0.1758], ["N", 0.0, 0.0, 0.1758], ["N", 0.1667, 0.3333, 0.1758], ["N", 0.3333, 0.6667, 0.1758], ["N", 0.3333, 0.1667, 0.1758], ["N", 0.5, 0.5, 0.1758], ["N", 0.6667, 0.8333, 0.1758], ["N", 0.5, 0.0, 0.1758], ["N", 0.6667, 0.3333, 0.1758], ["N", 0.8333, 0.6667, 0.1758], ["N", 0.8333, 0.1667, 0.1758], ["Ga", 0.0, 0.5, 0.2166], ["Ga", 0.1667, 0.8333, 0.2166], ["Ga", 0.0, 0.0, 0.2166], ["Ga", 0.1667, 0.3333, 0.2166], ["Ga", 0.3333, 0.6667, 0.2166], ["Ga", 0.3333, 0.1667, 0.2166], ["Ga", 0.5, 0.5, 0.2166], ["Ga", 0.6667, 0.8333, 0.2166], ["Ga", 0.5, 0.0, 0.2166], ["Ga", 0.6667, 0.3333, 0.2166], ["Ga", 0.8333, 0.6667, 0.2166], ["Ga", 0.8333, 0.1667, 0.2166], ["N", 0.1667, 0.6667, 0.23], ["N", 0.3333, 1.0, 0.23], ["N", 0.1667, 0.1667, 0.23], ["N", 0.3333, 0.5, 0.23], ["N", 0.5, 0.8333, 0.23], ["N", 0.5, 0.3333, 0.23], ["N", 0.6667, 0.6667, 0.23], ["N", 0.8333, 1.0, 0.23], ["N", 0.6667, 0.1667, 0.23], ["N", 0.8333, 0.5, 0.23], ["N", 0.0, 0.8333, 0.23], ["N", 1.0, 0.3333, 0.23], ["H", 0.3333, 1.0, 0.2512], ["H", 0.1667, 0.1667, 0.2512], ["H", 0.3333, 0.5, 0.2512], ["H", 0.5, 0.8333, 0.2512], ["H", 0.6667, 0.6667, 0.2512], ["H", 0.6667, 0.1667, 0.2512], ["H", 0.8333, 0.5, 0.2512], ["H", 0.0, 0.8333, 0.2512], ["H", 1.0, 0.3333, 0.2512], ["O", 0.9128, 0.7608, 0.6973], ["Ga", 0.9436, 0.3853, 0.8776], ["Ga", 0.183, 0.024, 0.6427], ["O", 0.3568, 0.5548, 0.7164], ["O", 0.1216, 0.826, 0.9592], ["O", 0.5521, 0.1435, 0.8243], ["O", 0.8319, 0.1566, 0.623], ["O", 0.0366, 0.5057, 0.8181], ["O", 0.507, 0.9979, 0.6234], ["O", 0.2775, 0.1072, 0.8259], ["O", 0.6184, 0.4199, 0.662], ["O", 0.7598, 0.2997, 0.8666], ["O", 0.6348, 0.6597, 0.9176], ["O", 0.5528, 0.8427, 0.9059], ["O", 0.6994, 0.4591, 0.9105], ["O", 0.1646, 0.8983, 0.73], ["Ga", 0.6588, 0.1139, 0.8506], ["O", 0.776, 0.4759, 0.7263], ["O", 0.9037, 0.7471, 0.9102], ["Ga", 0.3454, 0.8249, 0.6451], ["La", 0.0219, 0.1774, 0.9319], ["O", 0.9151, 0.335, 0.762], ["O", 0.5165, 0.365, 0.8177], ["Ga", 0.6948, 0.5151, 0.8209], ["O", 0.5568, 0.6153, 0.8661], ["Ga", 0.6186, 0.2718, 0.8937], ["Ga", 0.6639, 0.1565, 0.6351], ["O", 0.4758, 0.6706, 0.665], ["O", 0.0452, 0.3175, 0.8587], ["O", 0.9737, 0.4927, 0.6232], ["O", 0.5029, 0.7124, 0.7676], ["Ga", 0.6945, 0.354, 0.6916], ["O", 0.4344, 0.93, 0.7779], ["Ga", 0.6639, 0.0159, 0.6874], ["O", 0.6503, 0.0417, 0.7242], ["O", 0.2021, 0.4627, 0.7682], ["Ga", 0.7663, 0.1526, 0.7532], ["Ga", 0.4933, 0.1119, 0.7887], ["O", 0.5177, 0.0588, 0.8757], ["O", 0.2096, 0.8759, 0.6277], ["Ga", 0.8132, 0.4868, 0.6382], ["O", 0.1837, 0.055, 0.6789], ["O", 0.3099, 0.6414, 0.9627], ["O", 0.0511, 0.0083, 0.777], ["Ga", 0.6591, 0.5042, 0.9454], ["O", 0.6472, 0.1731, 0.9224], ["Ga", 0.5512, 0.8675, 0.7915], ["O", 0.0128, 0.0181, 0.8577], ["Ga", 0.7206, 0.6085, 0.888], ["O", 0.0538, 0.4106, 0.7082], ["La", 0.059, 0.6523, 0.7124], ["O", 0.7357, 0.0154, 0.7824], ["Ga", 0.3295, 0.6202, 0.7496], ["O", 0.9772, 0.4944, 0.9603], ["O", 0.4944, 0.7886, 0.8252], ["O", 0.7118, 0.846, 0.6216], ["O", 0.9522, 0.3518, 0.9151], ["Ga", 0.8504, 0.0065, 0.637], ["O", 0.8035, 0.5968, 0.854], ["Ga", 0.3578, 0.5369, 0.6393], ["O", 0.4667, 0.9019, 0.679], ["O", 0.1946, 0.341, 0.9623], ["Ga", 0.449, 0.344, 0.6434], ["O", 0.3503, 0.6922, 0.6211], ["Ga", 0.2568, 0.0023, 0.938], ["Ga", 0.4873, 0.6236, 0.8305], ["O", 0.3135, 0.7529, 0.7274], ["O", 0.3371, 0.9031, 0.9247], ["O", 0.2179, 0.6679, 0.6705], ["Ga", 0.9988, 0.925, 0.8927], ["La", 0.2905, 0.2788, 0.7864], ["O", 0.8698, 0.4736, 0.6742], ["Ga", 0.1302, 0.4133, 0.8235], ["O", 0.9284, 0.1324, 0.7436], ["O", 0.6329, 0.2136, 0.7626], ["O", 0.711, 0.1917, 0.6719], ["O", 0.4953, 0.5045, 0.621], ["Ga", 0.7028, 0.8543, 0.9273], ["O", 0.5265, 0.2398, 0.708], ["Ga", 0.6218, 0.64, 0.7706], ["La", 0.4067, 0.3781, 0.7099], ["Ga", 0.9282, 0.069, 0.7807], ["O", 0.8504, 0.1863, 0.962], ["O", 0.805, 0.6585, 0.9643], ["O", 0.6156, 0.5981, 0.7042], ["La", 0.0385, 0.399, 0.6615], ["O", 0.6472, 0.8566, 0.962], ["La", 0.4162, 0.0151, 0.7262], ["Ga", 0.6743, 0.3975, 0.7593], ["O", 0.8155, 0.6408, 0.6239], ["Ga", 0.513, 0.9867, 0.9099], ["O", 0.2006, 0.2533, 0.7368], ["O", 0.3302, 0.3807, 0.6641], ["Ga", 0.9538, 0.1356, 0.8443], ["O", 0.5359, 0.449, 0.7597], ["O", 0.0473, 0.5775, 0.8784], ["O", 0.1372, 0.0391, 0.9179], ["Ga", 0.0752, 0.3331, 0.7409], ["O", 0.3143, 0.4636, 0.823], ["O", 0.4794, 0.2869, 0.8775], ["Ga", 0.3448, 0.5045, 0.9493], ["O", 0.0383, 0.2128, 0.8087], ["O", 0.4978, 0.4922, 0.9624], ["O", 0.3526, 0.144, 0.9615], ["Ga", 0.7759, 0.6503, 0.7222], ["Ga", 0.95, 0.8119, 0.9472], ["O", 0.0513, 0.6427, 0.7606], ["O", 0.3411, 0.1773, 0.6241], ["Ga", 0.483, 0.6536, 0.8965], ["Ga", 0.006, 0.6802, 0.8546], ["O", 0.7862, 0.485, 0.791], ["La", 0.0397, 0.0039, 0.7174], ["O", 0.769, 0.0465, 0.8429], ["O", 0.7925, 0.7404, 0.7546], ["O", 0.3553, 0.1201, 0.769], ["Ga", 0.4502, 0.2199, 0.8429], ["O", 0.0193, 0.0181, 0.6248], ["O", 0.6406, 0.6424, 0.8091], ["O", 0.6789, 0.3164, 0.6198], ["O", 0.3153, 0.5371, 0.9126], ["O", 0.6855, 0.3621, 0.9623], ["Ga", 0.374, 0.6979, 0.6934], ["Ga", 0.8141, 0.3149, 0.9437], ["La", 0.1475, 0.6362, 0.9273], ["La", 0.154, 0.8692, 0.7785], ["O", 0.9654, 0.9719, 0.9629], ["O", 0.1067, 0.8561, 0.8737], ["O", 0.8614, 0.9717, 0.9081], ["O", 0.0554, 0.7903, 0.8227], ["Ga", 0.1313, 0.9613, 0.842], ["Ga", 0.9612, 0.4913, 0.7835], ["O", 0.7997, 0.9766, 0.6742], ["La", 0.6964, 0.6934, 0.6617], ["O", 0.1839, 0.4016, 0.6226]]}, "structure_after_r2scan": {"lattice_angstrom": [[9.567, 5.524, 0.0], [-9.567, 5.524, 0.0], [0.0, 0.0, 47.956]], "sites_fractional": [["Ga", 0.0013, 0.5022, 0.5859], ["Ga", 0.1729, 0.8382, 0.5884], ["Ga", 0.0069, 0.0051, 0.5852], ["Ga", 0.1725, 0.3455, 0.5865], ["Ga", 0.3368, 0.6721, 0.5835], ["Ga", 0.3389, 0.1716, 0.585], ["Ga", 0.5046, 0.5056, 0.5828], ["Ga", 0.6722, 0.8359, 0.5847], ["Ga", 0.5011, 0.9986, 0.5845], ["Ga", 0.6714, 0.3339, 0.5818], ["Ga", 0.8339, 0.6669, 0.5862], ["Ga", 0.8393, 0.1698, 0.5833], ["N", 0.1675, 0.6718, 0.5726], ["N", 0.3357, 0.0029, 0.5722], ["N", 0.1722, 0.175, 0.5728], ["N", 0.3376, 0.5059, 0.5706], ["N", 0.5064, 0.837, 0.571], ["N", 0.5036, 0.336, 0.5713], ["N", 0.6719, 0.6705, 0.571], ["N", 0.8409, 0.0039, 0.5713], ["N", 0.6692, 0.1643, 0.5709], ["N", 0.8363, 0.5034, 0.5708], ["N", 0.0051, 0.8358, 0.5737], ["N", 0.0035, 0.3372, 0.5716], ["Ga", 0.1661, 0.6677, 0.5316], ["Ga", 0.333, 0.9998, 0.5313], ["Ga", 0.1673, 0.1684, 0.5316], ["Ga", 0.3332, 0.5004, 0.5306], ["Ga", 0.5012, 0.8338, 0.5307], ["Ga", 0.4999, 0.3334, 0.5306], ["Ga", 0.6679, 0.6674, 0.5308], ["Ga", 0.8344, 0.0003, 0.5308], ["Ga", 0.6667, 0.1655, 0.5304], ["Ga", 0.8345, 0.5014, 0.5308], ["Ga", 0.001, 0.8333, 0.532], ["Ga", 0.001, 0.3344, 0.5311], ["N", 0.0, 0.5, 0.5176], ["N", 0.1667, 0.8333, 0.5176], ["N", 0.0, 0.0, 0.5176], ["N", 0.1667, 0.3333, 0.5176], ["N", 0.3333, 0.6667, 0.5176], ["N", 0.3333, 0.1667, 0.5176], ["N", 0.5, 0.5, 0.5176], ["N", 0.6667, 0.8333, 0.5176], ["N", 0.5, 0.0, 0.5176], ["N", 0.6667, 0.3333, 0.5176], ["N", 0.8333, 0.6667, 0.5176], ["N", 0.8333, 0.1667, 0.5176], ["Ga", 0.0, 0.5, 0.4768], ["Ga", 0.1667, 0.8333, 0.4768], ["Ga", 0.0, 0.0, 0.4768], ["Ga", 0.1667, 0.3333, 0.4768], ["Ga", 0.3333, 0.6667, 0.4768], ["Ga", 0.3333, 0.1667, 0.4768], ["Ga", 0.5, 0.5, 0.4768], ["Ga", 0.6667, 0.8333, 0.4768], ["Ga", 0.5, 0.0, 0.4768], ["Ga", 0.6667, 0.3333, 0.4768], ["Ga", 0.8333, 0.6667, 0.4768], ["Ga", 0.8333, 0.1667, 0.4768], ["N", 0.1667, 0.6667, 0.4634], ["N", 0.3333, 1.0, 0.4634], ["N", 0.1667, 0.1667, 0.4634], ["N", 0.3333, 0.5, 0.4634], ["N", 0.5, 0.8333, 0.4634], ["N", 0.5, 0.3333, 0.4634], ["N", 0.6667, 0.6667, 0.4634], ["N", 0.8333, 1.0, 0.4634], ["N", 0.6667, 0.1667, 0.4634], ["N", 0.8333, 0.5, 0.4634], ["N", 0.0, 0.8333, 0.4634], ["N", 1.0, 0.3333, 0.4634], ["Ga", 0.1667, 0.6667, 0.4226], ["Ga", 0.3333, 1.0, 0.4226], ["Ga", 0.1667, 0.1667, 0.4226], ["Ga", 0.3333, 0.5, 0.4226], ["Ga", 0.5, 0.8333, 0.4226], ["Ga", 0.5, 0.3333, 0.4226], ["Ga", 0.6667, 0.6667, 0.4226], ["Ga", 0.8333, 1.0, 0.4226], ["Ga", 0.6667, 0.1667, 0.4226], ["Ga", 0.8333, 0.5, 0.4226], ["Ga", 0.0, 0.8333, 0.4226], ["Ga", 1.0, 0.3333, 0.4226], ["N", 0.0, 0.5, 0.4092], ["N", 0.1667, 0.8333, 0.4092], ["N", 0.0, 0.0, 0.4092], ["N", 0.1667, 0.3333, 0.4092], ["N", 0.3333, 0.6667, 0.4092], ["N", 0.3333, 0.1667, 0.4092], ["N", 0.5, 0.5, 0.4092], ["N", 0.6667, 0.8333, 0.4092], ["N", 0.5, 0.0, 0.4092], ["N", 0.6667, 0.3333, 0.4092], ["N", 0.8333, 0.6667, 0.4092], ["N", 0.8333, 0.1667, 0.4092], ["Ga", 0.0, 0.5, 0.3684], ["Ga", 0.1667, 0.8333, 0.3684], ["Ga", 0.0, 0.0, 0.3684], ["Ga", 0.1667, 0.3333, 0.3684], ["Ga", 0.3333, 0.6667, 0.3684], ["Ga", 0.3333, 0.1667, 0.3684], ["Ga", 0.5, 0.5, 0.3684], ["Ga", 0.6667, 0.8333, 0.3684], ["Ga", 0.5, 0.0, 0.3684], ["Ga", 0.6667, 0.3333, 0.3684], ["Ga", 0.8333, 0.6667, 0.3684], ["Ga", 0.8333, 0.1667, 0.3684], ["N", 0.1667, 0.6667, 0.3551], ["N", 0.3333, 1.0, 0.3551], ["N", 0.1667, 0.1667, 0.3551], ["N", 0.3333, 0.5, 0.3551], ["N", 0.5, 0.8333, 0.3551], ["N", 0.5, 0.3333, 0.3551], ["N", 0.6667, 0.6667, 0.3551], ["N", 0.8333, 1.0, 0.3551], ["N", 0.6667, 0.1667, 0.3551], ["N", 0.8333, 0.5, 0.3551], ["N", 0.0, 0.8333, 0.3551], ["N", 1.0, 0.3333, 0.3551], ["H", 0.3333, 1.0, 0.3338], ["H", 0.1667, 0.1667, 0.3338], ["H", 0.3333, 0.5, 0.3338], ["H", 0.5, 0.8333, 0.3338], ["H", 0.6667, 0.6667, 0.3338], ["H", 0.6667, 0.1667, 0.3338], ["H", 0.8333, 0.5, 0.3338], ["H", 0.0, 0.8333, 0.3338], ["H", 1.0, 0.3333, 0.3338], ["Ga", 0.9943, 0.4959, 0.998], ["Ga", 0.1557, 0.8264, 0.9993], ["Ga", 0.9923, 0.9942, 0.0012], ["Ga", 0.1656, 0.3307, 0.0003], ["Ga", 0.3279, 0.6629, 0.0001], ["Ga", 0.3306, 0.1621, 0.9978], ["Ga", 0.4979, 0.4966, 0.0015], ["Ga", 0.666, 0.8336, 0.9984], ["Ga", 0.4962, 0.9964, 0.0057], ["Ga", 0.6641, 0.3339, 0.9998], ["Ga", 0.8269, 0.6612, 0.0015], ["Ga", 0.8331, 0.164, 0.9999], ["N", 0.1609, 0.6638, 0.0126], ["N", 0.3261, 0.9922, 0.013], ["N", 0.1642, 0.1617, 0.0128], ["N", 0.3319, 0.498, 0.0139], ["N", 0.4958, 0.8294, 0.0134], ["N", 0.4958, 0.328, 0.0133], ["N", 0.6622, 0.666, 0.0137], ["N", 0.8283, 0.9984, 0.0143], ["N", 0.664, 0.1655, 0.0127], ["N", 0.8309, 0.4972, 0.0141], ["N", 0.9943, 0.8285, 0.0141], ["N", 0.9997, 0.333, 0.0133], ["Ga", 0.1652, 0.666, 0.0534], ["Ga", 0.3307, 0.999, 0.0543], ["Ga", 0.1666, 0.1663, 0.0536], ["Ga", 0.333, 0.4995, 0.0542], ["Ga", 0.4998, 0.8313, 0.0544], ["Ga", 0.4994, 0.3324, 0.0539], ["Ga", 0.6663, 0.6671, 0.0541], ["Ga", 0.8325, 0.9998, 0.0542], ["Ga", 0.6681, 0.1682, 0.0544], ["Ga", 0.8339, 0.5, 0.0541], ["Ga", 0.9993, 0.8327, 0.0544], ["Ga", 0.0006, 0.3341, 0.0537], ["N", 0.0, 0.5, 0.0675], ["N", 0.1667, 0.8333, 0.0675], ["N", 0.0, 0.0, 0.0675], ["N", 0.1667, 0.3333, 0.0675], ["N", 0.3333, 0.6667, 0.0675], ["N", 0.3333, 0.1667, 0.0675], ["N", 0.5, 0.5, 0.0675], ["N", 0.6667, 0.8333, 0.0675], ["N", 0.5, 0.0, 0.0675], ["N", 0.6667, 0.3333, 0.0675], ["N", 0.8333, 0.6667, 0.0675], ["N", 0.8333, 0.1667, 0.0675], ["Ga", 0.0, 0.5, 0.1083], ["Ga", 0.1667, 0.8333, 0.1083], ["Ga", 0.0, 0.0, 0.1083], ["Ga", 0.1667, 0.3333, 0.1083], ["Ga", 0.3333, 0.6667, 0.1083], ["Ga", 0.3333, 0.1667, 0.1083], ["Ga", 0.5, 0.5, 0.1083], ["Ga", 0.6667, 0.8333, 0.1083], ["Ga", 0.5, 0.0, 0.1083], ["Ga", 0.6667, 0.3333, 0.1083], ["Ga", 0.8333, 0.6667, 0.1083], ["Ga", 0.8333, 0.1667, 0.1083], ["N", 0.1667, 0.6667, 0.1217], ["N", 0.3333, 1.0, 0.1217], ["N", 0.1667, 0.1667, 0.1217], ["N", 0.3333, 0.5, 0.1217], ["N", 0.5, 0.8333, 0.1217], ["N", 0.5, 0.3333, 0.1217], ["N", 0.6667, 0.6667, 0.1217], ["N", 0.8333, 1.0, 0.1217], ["N", 0.6667, 0.1667, 0.1217], ["N", 0.8333, 0.5, 0.1217], ["N", 0.0, 0.8333, 0.1217], ["N", 1.0, 0.3333, 0.1217], ["Ga", 0.1667, 0.6667, 0.1625], ["Ga", 0.3333, 1.0, 0.1625], ["Ga", 0.1667, 0.1667, 0.1625], ["Ga", 0.3333, 0.5, 0.1625], ["Ga", 0.5, 0.8333, 0.1625], ["Ga", 0.5, 0.3333, 0.1625], ["Ga", 0.6667, 0.6667, 0.1625], ["Ga", 0.8333, 1.0, 0.1625], ["Ga", 0.6667, 0.1667, 0.1625], ["Ga", 0.8333, 0.5, 0.1625], ["Ga", 0.0, 0.8333, 0.1625], ["Ga", 1.0, 0.3333, 0.1625], ["N", 0.0, 0.5, 0.1758], ["N", 0.1667, 0.8333, 0.1758], ["N", 0.0, 0.0, 0.1758], ["N", 0.1667, 0.3333, 0.1758], ["N", 0.3333, 0.6667, 0.1758], ["N", 0.3333, 0.1667, 0.1758], ["N", 0.5, 0.5, 0.1758], ["N", 0.6667, 0.8333, 0.1758], ["N", 0.5, 0.0, 0.1758], ["N", 0.6667, 0.3333, 0.1758], ["N", 0.8333, 0.6667, 0.1758], ["N", 0.8333, 0.1667, 0.1758], ["Ga", 0.0, 0.5, 0.2166], ["Ga", 0.1667, 0.8333, 0.2166], ["Ga", 0.0, 0.0, 0.2166], ["Ga", 0.1667, 0.3333, 0.2166], ["Ga", 0.3333, 0.6667, 0.2166], ["Ga", 0.3333, 0.1667, 0.2166], ["Ga", 0.5, 0.5, 0.2166], ["Ga", 0.6667, 0.8333, 0.2166], ["Ga", 0.5, 0.0, 0.2166], ["Ga", 0.6667, 0.3333, 0.2166], ["Ga", 0.8333, 0.6667, 0.2166], ["Ga", 0.8333, 0.1667, 0.2166], ["N", 0.1667, 0.6667, 0.23], ["N", 0.3333, 1.0, 0.23], ["N", 0.1667, 0.1667, 0.23], ["N", 0.3333, 0.5, 0.23], ["N", 0.5, 0.8333, 0.23], ["N", 0.5, 0.3333, 0.23], ["N", 0.6667, 0.6667, 0.23], ["N", 0.8333, 1.0, 0.23], ["N", 0.6667, 0.1667, 0.23], ["N", 0.8333, 0.5, 0.23], ["N", 0.0, 0.8333, 0.23], ["N", 1.0, 0.3333, 0.23], ["H", 0.3333, 1.0, 0.2512], ["H", 0.1667, 0.1667, 0.2512], ["H", 0.3333, 0.5, 0.2512], ["H", 0.5, 0.8333, 0.2512], ["H", 0.6667, 0.6667, 0.2512], ["H", 0.6667, 0.1667, 0.2512], ["H", 0.8333, 0.5, 0.2512], ["H", 0.0, 0.8333, 0.2512], ["H", 1.0, 0.3333, 0.2512], ["O", 0.9073, 0.7573, 0.6977], ["Ga", 0.9384, 0.3736, 0.8772], ["Ga", 0.1821, 0.0247, 0.6431], ["O", 0.3523, 0.5508, 0.7168], ["O", 0.1205, 0.8199, 0.9599], ["O", 0.5536, 0.1346, 0.8243], ["O", 0.8309, 0.1547, 0.6232], ["O", 0.03, 0.498, 0.8187], ["O", 0.5067, 0.9969, 0.6236], ["O", 0.2758, 0.0914, 0.8253], ["O", 0.6185, 0.4189, 0.6617], ["O", 0.7538, 0.2855, 0.8668], ["O", 0.63, 0.6472, 0.9181], ["O", 0.5492, 0.8304, 0.9063], ["O", 0.6922, 0.4482, 0.9097], ["O", 0.1625, 0.8932, 0.7299], ["Ga", 0.6556, 0.0983, 0.8505], ["O", 0.7733, 0.4721, 0.7263], ["O", 0.8944, 0.7342, 0.9091], ["Ga", 0.3445, 0.8234, 0.6455], ["La", 0.0136, 0.1668, 0.9318], ["O", 0.9116, 0.328, 0.7624], ["O", 0.5118, 0.3527, 0.8184], ["Ga", 0.6897, 0.5033, 0.8207], ["O", 0.5566, 0.6056, 0.8663], ["Ga", 0.6139, 0.2616, 0.8936], ["Ga", 0.6631, 0.155, 0.6355], ["O", 0.4742, 0.6704, 0.6655], ["O", 0.0441, 0.311, 0.8585], ["O", 0.9721, 0.4903, 0.6233], ["O", 0.4993, 0.7051, 0.7682], ["Ga", 0.692, 0.353, 0.6915], ["O", 0.4322, 0.9233, 0.7782], ["Ga", 0.6624, 0.0139, 0.6875], ["O", 0.6487, 0.0343, 0.7243], ["O", 0.1967, 0.4603, 0.769], ["Ga", 0.7642, 0.1454, 0.7533], ["Ga", 0.4933, 0.1059, 0.7887], ["O", 0.5126, 0.0395, 0.8751], ["O", 0.2087, 0.8764, 0.6279], ["Ga", 0.8124, 0.4854, 0.6385], ["O", 0.1791, 0.0586, 0.679], ["O", 0.308, 0.6339, 0.9625], ["O", 0.0492, 0.0012, 0.777], ["Ga", 0.6602, 0.5056, 0.9444], ["O", 0.6397, 0.163, 0.9228], ["Ga", 0.5492, 0.8612, 0.7918], ["O", 0.0186, 0.0153, 0.8582], ["Ga", 0.7192, 0.5995, 0.8873], ["O", 0.0505, 0.4048, 0.7084], ["La", 0.0562, 0.6498, 0.7126], ["O", 0.7339, 0.0095, 0.7828], ["Ga", 0.3256, 0.6166, 0.7501], ["O", 0.978, 0.4892, 0.9599], ["O", 0.4943, 0.7833, 0.8258], ["O", 0.7102, 0.8454, 0.6219], ["O", 0.9454, 0.3397, 0.9149], ["Ga", 0.8492, 0.0049, 0.6374], ["O", 0.8002, 0.5832, 0.8535], ["Ga", 0.3565, 0.5366, 0.6398], ["O", 0.4657, 0.9024, 0.6791], ["O", 0.1896, 0.333, 0.9619], ["Ga", 0.4482, 0.3445, 0.6437], ["O", 0.3485, 0.6915, 0.6213], ["Ga", 0.2574, 0.9917, 0.9388], ["Ga", 0.4858, 0.617, 0.8306], ["O", 0.3123, 0.751, 0.7278], ["O", 0.3361, 0.8931, 0.9253], ["O", 0.2171, 0.6675, 0.6709], ["Ga", 0.9911, 0.9099, 0.8913], ["La", 0.2884, 0.2703, 0.7866], ["O", 0.8691, 0.4719, 0.6744], ["Ga", 0.1277, 0.4078, 0.8229], ["O", 0.9264, 0.1261, 0.7439], ["O", 0.6296, 0.2056, 0.7619], ["O", 0.7108, 0.1903, 0.6722], ["O", 0.4935, 0.5042, 0.6211], ["Ga", 0.6978, 0.8415, 0.9278], ["O", 0.5239, 0.2382, 0.7079], ["Ga", 0.6173, 0.6321, 0.7709], ["La", 0.4001, 0.3725, 0.7103], ["Ga", 0.9257, 0.0611, 0.7807], ["O", 0.847, 0.1816, 0.9622], ["O", 0.8096, 0.6605, 0.9629], ["O", 0.6105, 0.591, 0.7041], ["La", 0.0344, 0.3932, 0.6619], ["O", 0.6423, 0.8501, 0.9621], ["La", 0.4165, 0.0124, 0.7262], ["Ga", 0.6697, 0.3891, 0.7588], ["O", 0.8147, 0.6395, 0.6241], ["Ga", 0.5107, 0.9758, 0.9097], ["O", 0.1983, 0.2509, 0.7379], ["O", 0.3295, 0.3809, 0.6643], ["Ga", 0.9563, 0.1297, 0.844], ["O", 0.5313, 0.4412, 0.7599], ["O", 0.0416, 0.5657, 0.8787], ["O", 0.1158, 0.0032, 0.9206], ["Ga", 0.072, 0.3294, 0.7416], ["O", 0.312, 0.459, 0.8233], ["O", 0.4654, 0.2623, 0.8782], ["Ga", 0.3414, 0.4964, 0.9488], ["O", 0.0374, 0.2068, 0.8084], ["O", 0.4958, 0.4868, 0.9623], ["O", 0.349, 0.1387, 0.9613], ["Ga", 0.7703, 0.6448, 0.7224], ["Ga", 0.9565, 0.8191, 0.9454], ["O", 0.05, 0.6365, 0.761], ["O", 0.3401, 0.1773, 0.6244], ["Ga", 0.4804, 0.643, 0.8963], ["Ga", 0.0031, 0.6648, 0.8533], ["O", 0.7807, 0.4743, 0.7907], ["La", 0.035, 0.9968, 0.718], ["O", 0.7715, 0.0356, 0.8441], ["O", 0.7872, 0.7345, 0.7549], ["O", 0.3553, 0.1144, 0.7689], ["Ga", 0.4466, 0.2049, 0.8429], ["O", 0.0182, 0.0174, 0.625], ["O", 0.6369, 0.6319, 0.8094], ["O", 0.6798, 0.3145, 0.6199], ["O", 0.3115, 0.5285, 0.9122], ["O", 0.6866, 0.3623, 0.9619], ["Ga", 0.3716, 0.6956, 0.6939], ["Ga", 0.8102, 0.3085, 0.9434], ["La", 0.1445, 0.6287, 0.9265], ["La", 0.1561, 0.8636, 0.7787], ["O", 0.9582, 0.9685, 0.9638], ["O", 0.1006, 0.841, 0.8732], ["O", 0.8568, 0.9596, 0.9085], ["O", 0.0506, 0.7791, 0.822], ["Ga", 0.1288, 0.9485, 0.8418], ["Ga", 0.957, 0.4847, 0.7836], ["O", 0.7999, 0.9759, 0.6745], ["La", 0.694, 0.6916, 0.6622], ["O", 0.1825, 0.401, 0.6229]]}, "definitions": "The barrier for holes is the channel's valence edge less the insulator's, and that for electrons is the insulator's conduction edge less the channel's. By our own rule, the glass's valence edge passes over one filled level for every 20 anions, which in oxides usually puts it 0.2 to 0.7 eV under the highest, and with nitrogen can put it further. Its conduction edge passes over up to as many empty levels that are spread over fewer than ten atoms.", "run_times": ["r²SCAN and HSE06 on the channel's crystal (4 atoms): 11 s on 16 vCPUs (Intel Xeon).", "melt, quench and vibrations of the glass with PET-MAD, 6 runs (115 atoms): 2,805 to 3,115 s each on 4 vCPUs (AMD EPYC).", "r²SCAN relaxation of the glass in the DFT code, 6 runs (115 atoms): 160 to 260 s each on 16 vCPUs (AMD EPYC, Intel Xeon).", "levels of the glass in the DFT code, once with HSE06 and twice with dielectric-dependent PBE0, 6 runs (115 atoms): 448 to 508 s each on 16 vCPUs (AMD EPYC).", "melt and quench of the insulator on the channel with PET-MAD, 10 runs (302 atoms): 1,049 to 3,264 s each on 16 vCPUs (AMD EPYC, Intel Xeon).", "r²SCAN relaxation of the stack in the DFT code, 10 runs (392 atoms): 477 to 1,492 s each on 16 vCPUs (AMD EPYC, Intel Xeon)."]}